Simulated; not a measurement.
{"formula": "TlCuThSe3", "space_group": "Cmcm", "property": "self-trapping of a carrier as a small polaron", "of": {"carrier": "hole"}, "method": {"name": "r²SCAN+rVV10 supercell at one k-point, searched from several distortions in PBEsol, with the carrier's self-interaction avoided by taking its energy from an orbital of the distorted, neutral cell and its forces from a run with a twentieth of it", "program": "VASP 6.6.1, with our DFT code for the permittivities", "known_error": "In 34 cases in oxides and halides, of which only three were free holes, it agreed with measurement on whether a carrier traps itself."}, "notes": ["A starting distortion around a single atom was calculated for Cu, Se and Tl, and for no other element.", "Only a few of the crystal's bonds and sites were distorted, so a trap elsewhere isn't ruled out.", "The values leave out spin–orbit coupling.", "The remaining notes are on the crystal's structure and ground state.", "r²SCAN+rVV10 puts Cu's and Ag's filled d levels too high, so such a compound's gap is typically 0.6 to 1.1 eV too narrow, and can close."], "values": {"trapping_energy_eV": 0.0}, "structure": {"cell": {"a": 4.173, "b": 14.232, "c": 10.887}, "sites": [["Tl", "4c", 0, 0.2518, 0.25], ["Cu", "4c", 0, 0.5343, 0.25], ["Th", "4a", 0, 0, 0], ["Se", "4c", 0, 0.9328, 0.25], ["Se", "8f", 0, 0.367, 0.5664]], "relaxed_in": "r²SCAN+rVV10", "starting_structure": "a measured one from the Crystallography Open Database"}, "ground_state": {"method": "r²SCAN+rVV10", "program": "our DFT code", "energy_above_hull_meV_per_atom": 0, "magnetic_order": "none"}, "notes_on_the_results": {"notes": ["The supercell has 48 atoms, and its images lie 9.5 Å apart. In that cell, at one mean-value k-point, away from Γ, VASP relaxed seven starting distortions with PBEsol, in which none bound the hole, and then the likeliest of them with r²SCAN+rVV10. In r²SCAN+rVV10, at that k-point, the undistorted cell's highest filled orbital is 46% on Se, 38% on Cu, 9% on Th and 7% on Tl, counting only what lies within spheres about the atoms.", "No self-trapped hole was found. From the likeliest starting structure it spread too far to count as localised in both functionals, even when the forces that it exerts on the atoms were artificially increased. So the trapping energy is given as 0. A large polaron, wider than the cell, isn't ruled out."]}, "run_times": {"this_property": ["Our DFT code, r²SCAN single point, 2 runs (12 atoms): 15 s (48 k-points) and 26 s (144 k-points) on 4 vCPUs (AMD EPYC).", "Our DFT code, r²SCAN single point with band energies (12 atoms, 48 k-points, bands at 52 k-points): 11 s on 16 vCPUs (AMD EPYC).", "Our DFT code, r²SCAN single point with band energies (12 atoms, 48 k-points, bands at 16 k-points): 23 s on 4 vCPUs (AMD EPYC).", "Our DFT code, r²SCAN DFPT Γ-point phonons, permittivity and Born charges with their ground state (12 atoms, 81 k-points, further k-points of its own for the field's response): 50 s on 16 vCPUs (AMD EPYC).", "pydefect, finite-size charge corrections, 2 runs: 1 s each on 4 vCPUs (AMD EPYC)."]}}